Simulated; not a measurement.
{"formula": "SiC", "space_group": "P6_3mc", "property": "shifts of the vibrations at Γ with pressure", "method": {"name": "harmonic modes at Γ, from force constants by perturbation theory in r²SCAN, in cells with 2% less and more volume, with the shape and atoms relaxed", "program": "The DFT code, with our own scripts for the modes and their slopes", "known_error": "In our tests on 14 insulators without moments, half of 62 measured slopes, all under 10 cm⁻¹ per GPa, were met within 0.4, and nine in ten within 1.1."}, "notes": ["A Grüneisen parameter is −d ln ν/d ln V, and a slope is that times the frequency over the bulk modulus, both at zero pressure and 0 K.", "In our tests, two codes' Grüneisen parameters differed by up to 0.15 for lines above 170 cm⁻¹, and mostly by up to 0.4 for those from 90 to 150, and none under 90 was compared. For a line near 90 cm⁻¹ that pressure softens fast, they were −5.9 and −4.4.", "Polar modes are taken at their transverse frequencies.", "The remaining notes are on the crystal's structure and ground state.", "The gap in r²SCAN is typically 20 to 30% too narrow, by our tests."], "caution": "The crystal's structure or ground state is in some doubt; see the notes after the results.", "structure": {"cell": {"a": 3.078, "c": 40.289}, "sites": [["Si", "2a", 0, 0, 0], ["Si", "2a", 0, 0, 0.125], ["Si", "2a", 0, 0, 0.2501], ["Si", "2b", "1/3", "2/3", 0.0625], ["Si", "2b", "1/3", "2/3", 0.3125], ["Si", "2b", "1/3", "2/3", 0.4376], ["Si", "2b", "1/3", "2/3", 0.6876], ["Si", "2b", "1/3", "2/3", 0.8751], ["C", "2a", 0, 0, 0.0469], ["C", "2a", 0, 0, 0.1719], ["C", "2a", 0, 0, 0.297], ["C", "2b", "1/3", "2/3", 0.1095], ["C", "2b", "1/3", "2/3", 0.3594], ["C", "2b", "1/3", "2/3", 0.4844], ["C", "2b", "1/3", "2/3", 0.7346], ["C", "2b", "1/3", "2/3", 0.9221]], "relaxed_in": "r²SCAN", "starting_structure": "a calculated one from the Materials Project"}, "values": {"highest_mode_slope_cm-1_per_GPa": 4.6, "highest_mode_gruneisen_parameter": 1.07, "least_gruneisen_parameter_of_modes_from_50_cm-1": -0.04, "modes": [{"frequency_cm-1": 60, "symmetry": "E2", "allowed_in": "Raman", "gruneisen_parameter": 0.2, "slope_cm-1_per_GPa": 0.1, "kinetic_energy_and_motion": "Si 70%, C 30%"}, {"frequency_cm-1": 60, "symmetry": "E2", "allowed_in": "Raman", "gruneisen_parameter": 0.3, "slope_cm-1_per_GPa": 0.1, "kinetic_energy_and_motion": "Si 70%, C 30%"}, {"frequency_cm-1": 110, "symmetry": "B1", "allowed_in": "neither Raman nor infrared", "gruneisen_parameter": 1.1, "slope_cm-1_per_GPa": 0.5, "kinetic_energy_and_motion": "Si 70%, C 30%"}, {"frequency_cm-1": 110, "symmetry": "B1", "allowed_in": "neither Raman nor infrared", "gruneisen_parameter": 1.1, "slope_cm-1_per_GPa": 0.5, "kinetic_energy_and_motion": "Si 70%, C 30%"}, {"frequency_cm-1": 115, "symmetry": "E1", "allowed_in": "Raman and infrared", "gruneisen_parameter": 0.2, "slope_cm-1_per_GPa": 0.1, "kinetic_energy_and_motion": "Si 71%, C 29%"}, {"frequency_cm-1": 116, "symmetry": "E1", "allowed_in": "Raman and infrared", "gruneisen_parameter": 0.2, "slope_cm-1_per_GPa": 0.1, "kinetic_energy_and_motion": "Si 71%, C 29%"}, {"frequency_cm-1": 162, "symmetry": "E2", "allowed_in": "Raman", "gruneisen_parameter": 0.1, "slope_cm-1_per_GPa": 0.1, "kinetic_energy_and_motion": "Si 72%, C 28%"}, {"frequency_cm-1": 166, "symmetry": "E2", "allowed_in": "Raman", "gruneisen_parameter": 0.2, "slope_cm-1_per_GPa": 0.1, "kinetic_energy_and_motion": "Si 72%, C 28%"}, {"frequency_cm-1": 203, "symmetry": "E1", "allowed_in": "Raman and infrared", "gruneisen_parameter": 0.1, "slope_cm-1_per_GPa": 0.1, "kinetic_energy_and_motion": "Si 73%, C 27%"}, {"frequency_cm-1": 205, "symmetry": "E1", "allowed_in": "Raman and infrared", "gruneisen_parameter": 0.13, "slope_cm-1_per_GPa": 0.1, "kinetic_energy_and_motion": "Si 73%, C 27%"}, {"frequency_cm-1": 217, "symmetry": "A1", "allowed_in": "Raman and infrared", "gruneisen_parameter": 1.11, "slope_cm-1_per_GPa": 1.1, "kinetic_energy_and_motion": "Si 71%, C 29%"}, {"frequency_cm-1": 217, "symmetry": "A1", "allowed_in": "Raman and infrared", "gruneisen_parameter": 1.11, "slope_cm-1_per_GPa": 1.1, "kinetic_energy_and_motion": "Si 71%, C 29%"}, {"frequency_cm-1": 231, "symmetry": "E2", "allowed_in": "Raman", "gruneisen_parameter": 0.03, "slope_cm-1_per_GPa": 0.0, "kinetic_energy_and_motion": "Si 73%, C 27%"}, {"frequency_cm-1": 236, "symmetry": "E2", "allowed_in": "Raman", "gruneisen_parameter": 0.09, "slope_cm-1_per_GPa": 0.1, "kinetic_energy_and_motion": "Si 74%, C 26%"}, {"frequency_cm-1": 254, "symmetry": "E1", "allowed_in": "Raman and infrared", "gruneisen_parameter": 0.0, "slope_cm-1_per_GPa": 0.0, "kinetic_energy_and_motion": "Si 74%, C 26%"}, {"frequency_cm-1": 256, "symmetry": "E1", "allowed_in": "Raman and infrared", "gruneisen_parameter": 0.02, "slope_cm-1_per_GPa": 0.0, "kinetic_energy_and_motion": "Si 74%, C 26%"}, {"frequency_cm-1": 267, "symmetry": "E2", "allowed_in": "Raman", "gruneisen_parameter": -0.03, "slope_cm-1_per_GPa": 0.0, "kinetic_energy_and_motion": "Si 75%, C 25%"}, {"frequency_cm-1": 268, "symmetry": "E2", "allowed_in": "Raman", "gruneisen_parameter": -0.02, "slope_cm-1_per_GPa": 0.0, "kinetic_energy_and_motion": "Si 75%, C 25%"}, {"frequency_cm-1": 271, "symmetry": "E1", "allowed_in": "Raman and infrared", "gruneisen_parameter": -0.04, "slope_cm-1_per_GPa": -0.1, "kinetic_energy_and_motion": "Si 75%, C 25%"}, {"frequency_cm-1": 316, "symmetry": "B1", "allowed_in": "neither Raman nor infrared", "gruneisen_parameter": 1.09, "slope_cm-1_per_GPa": 1.5, "kinetic_energy_and_motion": "Si 73%, C 27%"}, {"frequency_cm-1": 319, "symmetry": "B1", "allowed_in": "neither Raman nor infrared", "gruneisen_parameter": 1.09, "slope_cm-1_per_GPa": 1.5, "kinetic_energy_and_motion": "Si 73%, C 27%"}, {"frequency_cm-1": 408, "symmetry": "A1", "allowed_in": "Raman and infrared", "gruneisen_parameter": 1.07, "slope_cm-1_per_GPa": 1.9, "kinetic_energy_and_motion": "Si 76%, C 24%"}, {"frequency_cm-1": 410, "symmetry": "A1", "allowed_in": "Raman and infrared", "gruneisen_parameter": 1.07, "slope_cm-1_per_GPa": 1.9, "kinetic_energy_and_motion": "Si 76%, C 24%"}, {"frequency_cm-1": 485, "symmetry": "B1", "allowed_in": "neither Raman nor infrared", "gruneisen_parameter": 1.04, "slope_cm-1_per_GPa": 2.2, "kinetic_energy_and_motion": "Si 80%, C 20%"}, {"frequency_cm-1": 492, "symmetry": "B1", "allowed_in": "neither Raman nor infrared", "gruneisen_parameter": 1.05, "slope_cm-1_per_GPa": 2.3, "kinetic_energy_and_motion": "Si 80%, C 20%"}, {"frequency_cm-1": 552, "symmetry": "A1", "allowed_in": "Raman and infrared", "gruneisen_parameter": 1.01, "slope_cm-1_per_GPa": 2.5, "kinetic_energy_and_motion": "Si 87%"}, {"frequency_cm-1": 555, "symmetry": "A1", "allowed_in": "Raman and infrared", "gruneisen_parameter": 1.02, "slope_cm-1_per_GPa": 2.5, "kinetic_energy_and_motion": "Si 87%"}, {"frequency_cm-1": 598, "symmetry": "B1", "allowed_in": "neither Raman nor infrared", "gruneisen_parameter": 0.98, "slope_cm-1_per_GPa": 2.6, "kinetic_energy_and_motion": "Si 95%"}, {"frequency_cm-1": 599, "symmetry": "B1", "allowed_in": "neither Raman nor infrared", "gruneisen_parameter": 0.99, "slope_cm-1_per_GPa": 2.6, "kinetic_energy_and_motion": "Si 95%"}, {"frequency_cm-1": 616, "symmetry": "A1", "allowed_in": "Raman and infrared", "gruneisen_parameter": 0.97, "slope_cm-1_per_GPa": 2.6, "kinetic_energy_and_motion": "Si 100%"}, {"frequency_cm-1": 769, "symmetry": "E1", "allowed_in": "Raman and infrared", "gruneisen_parameter": 1.31, "slope_cm-1_per_GPa": 4.4, "kinetic_energy_and_motion": "C 75%, Si 25%; stretches Si–C"}, {"frequency_cm-1": 769, "symmetry": "E2", "allowed_in": "Raman", "gruneisen_parameter": 1.31, "slope_cm-1_per_GPa": 4.4, "kinetic_energy_and_motion": "C 74%, Si 26%; stretches Si–C"}, {"frequency_cm-1": 770, "symmetry": "E2", "allowed_in": "Raman", "gruneisen_parameter": 1.3, "slope_cm-1_per_GPa": 4.4, "kinetic_energy_and_motion": "C 74%, Si 26%; stretches Si–C"}, {"frequency_cm-1": 772, "symmetry": "E1", "allowed_in": "Raman and infrared", "gruneisen_parameter": 1.29, "slope_cm-1_per_GPa": 4.4, "kinetic_energy_and_motion": "C 74%, Si 26%; stretches Si–C"}, {"frequency_cm-1": 773, "symmetry": "E1", "allowed_in": "Raman and infrared", "gruneisen_parameter": 1.28, "slope_cm-1_per_GPa": 4.3, "kinetic_energy_and_motion": "C 74%, Si 26%; stretches Si–C"}, {"frequency_cm-1": 774, "symmetry": "E2", "allowed_in": "Raman", "gruneisen_parameter": 1.26, "slope_cm-1_per_GPa": 4.3, "kinetic_energy_and_motion": "C 73%, Si 27%; stretches Si–C"}, {"frequency_cm-1": 782, "symmetry": "E2", "allowed_in": "Raman", "gruneisen_parameter": 1.25, "slope_cm-1_per_GPa": 4.3, "kinetic_energy_and_motion": "C 74%, Si 26%; stretches Si–C"}, {"frequency_cm-1": 784, "symmetry": "E1", "allowed_in": "Raman and infrared", "gruneisen_parameter": 1.22, "slope_cm-1_per_GPa": 4.2, "kinetic_energy_and_motion": "C 73%, Si 27%; stretches Si–C"}, {"frequency_cm-1": 785, "symmetry": "E1", "allowed_in": "Raman and infrared", "gruneisen_parameter": 1.22, "slope_cm-1_per_GPa": 4.2, "kinetic_energy_and_motion": "C 73%, Si 27%; stretches Si–C"}, {"frequency_cm-1": 789, "symmetry": "A1", "allowed_in": "Raman and infrared", "gruneisen_parameter": 1.13, "slope_cm-1_per_GPa": 3.9, "kinetic_energy_and_motion": "C 70%, Si 30%; stretches Si–C"}, {"frequency_cm-1": 789, "symmetry": "E2", "allowed_in": "Raman", "gruneisen_parameter": 1.19, "slope_cm-1_per_GPa": 4.1, "kinetic_energy_and_motion": "C 72%, Si 28%; stretches Si–C"}, {"frequency_cm-1": 791, "symmetry": "E2", "allowed_in": "Raman", "gruneisen_parameter": 1.18, "slope_cm-1_per_GPa": 4.1, "kinetic_energy_and_motion": "C 72%, Si 28%; stretches Si–C"}, {"frequency_cm-1": 795, "symmetry": "E1", "allowed_in": "Raman and infrared", "gruneisen_parameter": 1.16, "slope_cm-1_per_GPa": 4.0, "kinetic_energy_and_motion": "C 71%, Si 29%; stretches Si–C"}, {"frequency_cm-1": 795, "symmetry": "E1", "allowed_in": "Raman and infrared", "gruneisen_parameter": 1.15, "slope_cm-1_per_GPa": 4.0, "kinetic_energy_and_motion": "C 71%, Si 29%; stretches Si–C"}, {"frequency_cm-1": 799, "symmetry": "E2", "allowed_in": "Raman", "gruneisen_parameter": 1.14, "slope_cm-1_per_GPa": 4.0, "kinetic_energy_and_motion": "C 70%, Si 30%; stretches Si–C"}, {"frequency_cm-1": 799, "symmetry": "E2", "allowed_in": "Raman", "gruneisen_parameter": 1.13, "slope_cm-1_per_GPa": 4.0, "kinetic_energy_and_motion": "C 70%, Si 30%; stretches Si–C"}, {"frequency_cm-1": 800, "symmetry": "E1", "allowed_in": "Raman and infrared", "gruneisen_parameter": 1.13, "slope_cm-1_per_GPa": 4.0, "kinetic_energy_and_motion": "C 70%, Si 30%; stretches Si–C"}, {"frequency_cm-1": 845, "symmetry": "A1", "allowed_in": "Raman and infrared", "gruneisen_parameter": 1.13, "slope_cm-1_per_GPa": 4.2, "kinetic_energy_and_motion": "C 100%; stretches Si–C"}, {"frequency_cm-1": 854, "symmetry": "B1", "allowed_in": "neither Raman nor infrared", "gruneisen_parameter": 1.12, "slope_cm-1_per_GPa": 4.2, "kinetic_energy_and_motion": "C 95%; stretches Si–C"}, {"frequency_cm-1": 854, "symmetry": "B1", "allowed_in": "neither Raman nor infrared", "gruneisen_parameter": 1.12, "slope_cm-1_per_GPa": 4.2, "kinetic_energy_and_motion": "C 95%; stretches Si–C"}, {"frequency_cm-1": 875, "symmetry": "A1", "allowed_in": "Raman and infrared", "gruneisen_parameter": 1.1, "slope_cm-1_per_GPa": 4.2, "kinetic_energy_and_motion": "C 87%; stretches Si–C"}, {"frequency_cm-1": 877, "symmetry": "A1", "allowed_in": "Raman and infrared", "gruneisen_parameter": 1.1, "slope_cm-1_per_GPa": 4.2, "kinetic_energy_and_motion": "C 87%; stretches Si–C"}, {"frequency_cm-1": 899, "symmetry": "B1", "allowed_in": "neither Raman nor infrared", "gruneisen_parameter": 1.09, "slope_cm-1_per_GPa": 4.3, "kinetic_energy_and_motion": "C 80%, Si 20%; stretches Si–C"}, {"frequency_cm-1": 904, "symmetry": "B1", "allowed_in": "neither Raman nor infrared", "gruneisen_parameter": 1.08, "slope_cm-1_per_GPa": 4.3, "kinetic_energy_and_motion": "C 80%, Si 20%; stretches Si–C"}, {"frequency_cm-1": 925, "symmetry": "A1", "allowed_in": "Raman and infrared", "gruneisen_parameter": 1.08, "slope_cm-1_per_GPa": 4.4, "kinetic_energy_and_motion": "C 76%, Si 24%; stretches Si–C"}, {"frequency_cm-1": 927, "symmetry": "A1", "allowed_in": "Raman and infrared", "gruneisen_parameter": 1.08, "slope_cm-1_per_GPa": 4.4, "kinetic_energy_and_motion": "C 76%, Si 24%; stretches Si–C"}, {"frequency_cm-1": 943, "symmetry": "B1", "allowed_in": "neither Raman nor infrared", "gruneisen_parameter": 1.08, "slope_cm-1_per_GPa": 4.5, "kinetic_energy_and_motion": "C 73%, Si 27%; stretches Si–C"}, {"frequency_cm-1": 949, "symmetry": "B1", "allowed_in": "neither Raman nor infrared", "gruneisen_parameter": 1.07, "slope_cm-1_per_GPa": 4.5, "kinetic_energy_and_motion": "C 73%, Si 27%; stretches Si–C"}, {"frequency_cm-1": 959, "symmetry": "A1", "allowed_in": "Raman and infrared", "gruneisen_parameter": 1.08, "slope_cm-1_per_GPa": 4.5, "kinetic_energy_and_motion": "C 71%, Si 29%; stretches Si–C"}, {"frequency_cm-1": 962, "symmetry": "A1", "allowed_in": "Raman and infrared", "gruneisen_parameter": 1.07, "slope_cm-1_per_GPa": 4.5, "kinetic_energy_and_motion": "C 71%, Si 29%; stretches Si–C"}, {"frequency_cm-1": 969, "symmetry": "B1", "allowed_in": "neither Raman nor infrared", "gruneisen_parameter": 1.07, "slope_cm-1_per_GPa": 4.6, "kinetic_energy_and_motion": "C 70%, Si 30%; stretches Si–C"}, {"frequency_cm-1": 970, "symmetry": "B1", "allowed_in": "neither Raman nor infrared", "gruneisen_parameter": 1.07, "slope_cm-1_per_GPa": 4.6, "kinetic_energy_and_motion": "C 70%, Si 30%; stretches Si–C"}], "bulk_modulus_GPa": 228, "percent_change_of_axes_for_1_percent_of_volume": {"a": 0.33, "c": 0.33}}, "measured": ["Measured on SiC (phase not stated): bulk modulus 221 GPa.", "Measured on SiC (β (3C), F-43m): bulk modulus 211 GPa (298 K, from elastic constants).", "Measured on SiC (β (3C), F-43m): bulk modulus 225 GPa (298 K, from elastic constants)."], "ground_state": {"method": "r²SCAN", "program": "dft", "energy_above_hull_meV_per_atom": 0, "magnetic_order": "none"}, "notes_on_the_results": {"notes": ["A separate calculation of its harmonic spectrum, by frozen waves, found no imaginary mode at its own wavevectors.", "The remaining notes are on the crystal's structure and ground state.", "One structure of this formula that might lie lower, SiC (a second form in space group R3m, with 98 atoms in its primitive cell), went uncalculated, so the energy above the hull may be too low."]}, "run_times": {"this_property": ["r²SCAN relaxation in a fixed cell, 5 runs (32 atoms, 144 k-points): from 7 s (1 step) to 19 s (4 steps) on 16 vCPUs (AMD EPYC), summing to 64 s.", "r²SCAN DFPT Γ-point phonons with their ground state, 3 runs (32 atoms, 64 k-points): 63 to 84 s each on 16 vCPUs (AMD EPYC), summing to 3.6 min.", "Together these used 75 vCPU-minutes."]}}